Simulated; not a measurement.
{"formula": "CrTi6O12", "space_group": "P-1", "property": "refractive index and optical absorption", "method": {"name": "r²SCAN+U by independent particles, moved to HSE06's gap, without excitons, local fields, phonons or spin–orbit coupling", "program": "dft", "known_error": "We have no test on magnets, and in our tests on 54 other crystals with direct gaps over 1.2 eV, it missed the refractive index measured below the gap by 3% on average."}, "notes": ["HSE06 can hold up moments and open a false gap in a compound that is really a metal, as many with one d electron or a mixed valence are.", "The onsets share the error of HSE06's gap. In our tests on 44 magnetic insulators of 3d metals, HSE06 missed the measured gap, mostly an edge of absorption, by 0.7 eV on average, and was usually too wide.", "Coordinates of k are in the reciprocal axes of the conventional cell.", "The remaining notes are on the crystal's structure and ground state.", "In our tests on oxides, the gap in r²SCAN with a U missed measured ones by 0.5 eV on average, and was about as often too wide as too narrow.", "r²SCAN+U can choose the wrong magnetic order, or give one to a crystal that really has none.", "With a U, an order of the d orbitals can distort a crystal far more than it really does."], "caution": "Some of these results are doubtful; see the notes after them.", "values": {"refractive_index_at_long_wavelengths": 2.58, "electronic_permittivity": 6.66, "refractive_index_at_589_nm": 2.27, "refractive_index_at_589_nm_by_polarisation": {"nearly perpendicular to the ab plane": 2.12, "at 36° from b": 2.33, "at 45° from a": 2.35}, "birefringence_at_long_wavelengths": 0.154, "birefringence_at_589_nm": 0.234, "abbe_number": null, "onset_of_direct_absorption_at_1_per_μm_eV": 1.33, "onset_above_band_gap_eV": 0.05, "onset_of_direct_absorption_at_10_per_μm_eV": 1.65, "direct_absorption_at_589_nm_per_μm": 13, "efficiency_of_an_ideal_solar_cell_0.5_μm_thick_by_direct_absorption_percent": 31.6}, "structure": {"cell": {"a": 5.836, "b": 5.886, "c": 11.752, "alpha": 100.12, "beta": 99.38, "gamma": 100.09}, "sites": [["Cr", "1a", 0, 0, 0], ["Cr", "1b", 0, 0, 0.5], ["Ti", "2i", 0.1309, 0.3077, 0.3034], ["Ti", "2i", 0.1467, 0.3197, 0.8015], ["Ti", "2i", 0.3024, 0.614, 0.0695], ["Ti", "2i", 0.3044, 0.6122, 0.5599], ["Ti", "2i", 0.3827, 0.8596, 0.3506], ["Ti", "2i", 0.4004, 0.854, 0.8341], ["O", "2i", 0.0422, 0.9181, 0.3334], ["O", "2i", 0.0825, 0.8776, 0.8479], ["O", "2i", 0.0841, 0.3217, 0.4706], ["O", "2i", 0.0919, 0.3153, 0.9602], ["O", "2i", 0.173, 0.5803, 0.2154], ["O", "2i", 0.1901, 0.5595, 0.7039], ["O", "2i", 0.3158, 0.9319, 0.5358], ["O", "2i", 0.3195, 0.9572, 0.0645], ["O", "2i", 0.4101, 0.1764, 0.7837], ["O", "2i", 0.4291, 0.1807, 0.2971], ["O", "2i", 0.4319, 0.5909, 0.9074], ["O", "2i", 0.439, 0.5794, 0.4154]], "relaxed_in": "r²SCAN+U (U = 1 eV on Cr and 1.4 eV on Ti)", "starting_structure": "a calculated one from the Alexandria database"}, "ground_state": {"method": "r²SCAN+U", "program": "dft", "energy_above_hull_meV_per_atom": 18, "magnetic_order": "ferromagnetic"}, "notes_on_the_results": {"notes": ["Every transition is moved up by 0.75 eV, which makes the least direct gap 1.33 eV, as in HSE06. The band gap in HSE06 is 1.28 eV, and without phonons nothing is absorbed between the two.", "The transition across r²SCAN+U's least direct gap, at the zone-boundary point k = (0.5, −0.5, 0.5), is weak: its Kane energy 2|p|²/m is 0.02 eV, as a mean over polarisations. No transition at that point up to 3.0 eV higher has a mean Kane energy of 1 eV.", "The polarisations' onsets lie close together: their spread, from where one reaches 1 per μm to where all do, is 0.03 eV.", "Up to 8 eV, the mean ε₂, smoothed by 0.1 eV, has peaks of 4.8 at 1.8 eV and 1.1 at 3.9 eV.", "Light of 589 nm lies above the direct gap, so the index there is the real part of a complex one, which we haven't tested and which can change fast with the wavelength. The mean index doesn't rise from 656 nm to 486, where it is 2.35 and 2.13, so it has no Abbe number.", "Sunlight (AM1.5G) offers 36.5 mA/cm² above the band gap of 1.28 eV, of which a film 500 nm thick on a mirror, with no reflection at its front, absorbs 35.1 by direct transitions. With only the radiative loss of a perfect absorber with that gap, a film's efficiency would be 31.6%. That is as uncertain as the absorption near the edge.", "The shift exceeds the gap that it corrects, so the strength of the absorption near the edge is uncertain. Where that absorption is strong, the index is uncertain too, even at long wavelengths. In a magnet one shift for all transitions is crude, and those within an ion's own shell, which colour many such crystals, are missing.", "The remaining notes are on the crystal's structure and ground state.", "The crystal's relaxation began in space group R-3 with 19 atoms in the primitive cell, and didn't keep that symmetry."]}, "run_times": {"this_property": ["HSE06 single point with band energies (38 atoms, 24 k-points, bands at 6 k-points, spin-polarised): 4.0 min on 16 vCPUs (AMD EPYC).", "r²SCAN+U single point with independent-particle optics (38 atoms, 140 k-points, 327 bands, k·p interpolation between the k-points, spin-polarised): 4.9 min on 16 vCPUs (AMD EPYC).", "r²SCAN+U single point with independent-particle optics (38 atoms, 140 k-points, 1 k-point for the optics, 116 empty bands, spin-polarised): 4.7 min on 16 vCPUs (AMD EPYC).", "Together these used 3.6 vCPU-hours."]}}